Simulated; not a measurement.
{"formula": "CaPd2P", "space_group": "Pnma", "property": "relaxed structure and formation energy", "method": {"name": "r²SCAN", "program": "dft", "known_error": "On compounds other than oxides and halides in our tests, it missed measured formation enthalpies by 0.06 eV per atom and volumes by 1.6% on average. Its competing phases and elements may have used any of our builds. Put on one zero, their energies agreed within 0.13 meV per atom in nine of ten, but about one magnetic run in fifty ended in another state."}, "notes": ["A learned potential took the relaxation's first steps, and DFT finished it. No distortion of lower symmetry was looked for, except any that an order of spins or orbitals brings, so the crystal may be unstable against one.", "The hull is built from a list of measured and predicted phases of these elements, in the same method. Most of those were relaxed by a learned potential and then loosely by DFT, which in a few left the potential's cell as it was.", "In our tests the cohesive energies of 22 transition metals missed by 0.4 eV per atom on average, and a compound carries its elements' errors in proportion.", "The states at the Fermi level are averaged over about 0.1 eV.", "The formation energy is relative to fcc Ca, fcc Pd (ferromagnetic in r²SCAN, unlike the real metal; the moments lower that metal by about 10 meV per Pd atom) and black P (measured enthalpies usually start from red P or else from white P, which lies higher).", "Our list of phases has no other structure of this formula, so none was compared."], "structure": {"cell": {"a": 7.381, "b": 6.888, "c": 5.435}, "sites": [["Ca", "4c", 0.0221, 0.25, 0.1264], ["Pd", "8d", 0.1716, 0.0502, 0.5953], ["P", "4c", 0.3675, 0.25, 0.8657]], "relaxed_in": "r²SCAN", "before_relaxation": {"source": "a guess, made by putting other elements into a known structure and scaling its cell", "space_group": "Pnma", "cell": {"a": 7.303, "b": 6.92, "c": 5.462}, "sites": [["Ca", "4c", 0.0241, 0.25, 0.1345], ["Pd", "8d", 0.1745, 0.0512, 0.5914], ["P", "4c", 0.3734, 0.25, 0.8602]]}}, "values": {"formation_energy_eV_per_atom": -0.922, "energy_above_hull_meV_per_atom": 35, "cohesive_energy_eV_per_atom": 4.34, "band_gap_eV": 0.0, "states_at_fermi_level_per_eV_per_atom": 0.39, "unenhanced_sommerfeld_coefficient_mJ_per_K2_per_mol_of_atoms": 0.91, "density_g_per_cm3": 6.82, "volume_Å3_per_atom": 17.27, "magnetic_order": "none", "dimensions_of_bonding": 3, "is_polar": false, "nearest_neighbours_Å": {"Pd–P": 2.43, "Ca–P": 2.91}, "neighbours": {"Ca": "3 P (1 at 2.91, 1 at 2.92 and 1 at 2.99 Å) and 8 Pd at 2.93 to 3.17 Å", "Pd": "3 P (1 at 2.43, 1 at 2.48 and 1 at 2.64 Å), 4 Pd (1 at 2.75, 1 at 2.82 and 2 at 3.03 Å) and 4 Ca at 2.93 to 3.17 Å", "P": "6 Pd (2 at 2.43, 2 at 2.48 and 2 at 2.64 Å) and 3 Ca (1 at 2.91, 1 at 2.92 and 1 at 2.99 Å)"}, "shortest_distances_of_other_pairs_Å": {"Ca–Ca": 3.72}, "lowest_mixture_of_other_formulas": [{"formula": "CaPd3P", "space_group": "Aea2", "share_of_atoms": 0.625, "formation_energy_eV_per_atom": -0.852, "structure_is_from": "OQMD"}, {"formula": "CaPdP", "space_group": "Pmc2_1", "share_of_atoms": 0.375, "formation_energy_eV_per_atom": -1.133, "structure_is_by_analogy": true}], "energy_above_that_mixture_meV_per_atom": 35}, "notes_on_the_results": {"notes": ["Through its 3 P, Ca shares edges with 2 Pd, and corners with 6 Ca (Ca–P–Ca 83 to 142°) and 14 Pd. Through its 3 P, Pd shares edges with 1 Ca and 2 Pd, and corners with 7 Ca and 11 Pd (Pd–P–Pd 76 to 146°).", "No lower state came from starting with parallel spins."]}, "run_times": {"relaxation_and_ground_state": ["The learned potential PET-MAD, first guess at the structure, which DFT may not use (16 atoms): 12 s on 4 vCPUs (AMD EPYC).", "r²SCAN single point, 2 runs (16 atoms): 15 s (120 k-points, light settings) and 20 s (54 k-points, spin-polarised) on 4 vCPUs (Intel Xeon).", "r²SCAN single point, 3 runs (16 atoms): from 12 s (120 k-points, spin-polarised, light settings) to 22 s (336 k-points) on 16 vCPUs (Intel Xeon), summing to 46 s.", "r²SCAN relaxation (16 atoms, 144 k-points, 6 steps): 28 s on 16 vCPUs (Intel Xeon).", "r²SCAN single point with band energies (16 atoms, 160 k-points, bands at 170 k-points): 36 s on 16 vCPUs (Intel Xeon).", "Together these used 32 vCPU-minutes."]}}